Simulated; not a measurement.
{"formula": "CaLa2Se3", "space_group": "Immm", "property": "band gap", "method": {"name": "HSE06, without phonons or spin–orbit coupling", "program": "dft", "known_error": "In our tests HSE06 closed several narrow gaps, of up to 0.3 eV, and an optical one of 0.75 eV. A zero can also be false where the real crystal has a lower symmetry."}, "notes": ["The calculation keeps the crystal's symmetry, so it could miss a gap that needs orbitals or charges to order, or atoms to pair."], "caution": "The crystal's structure or ground state is in some doubt; see the notes after the results.", "values": {"band_gap_eV": 0.0}, "structure": {"cell": {"a": 4.226, "b": 6.034, "c": 12.866}, "sites": [["Ca", "2a", 0, 0, 0], ["La", "4i", 0, 0, 0.3323], ["Se", "2d", 0.5, 0, 0.5], ["Se", "4j", 0.5, 0, 0.1587]], "relaxed_in": "r²SCAN+rVV10", "starting_structure": "a calculated one from the Alexandria database"}, "ground_state": {"method": "r²SCAN+rVV10", "program": "dft", "energy_above_hull_meV_per_atom": 40, "band_gap_eV": 0.0, "magnetic_order": "none"}, "notes_on_the_results": {"notes": ["The remaining notes are on the crystal's structure and ground state.", "Another structure of this formula, one from OQMD in space group P-3m1, lies 19 meV per atom below the crystal."]}, "run_times": {"this_property": ["HSE06 single point with band energies (6 atoms, 135 k-points, bands at 7 k-points): 37 s on 16 vCPUs (Intel Xeon)."]}}